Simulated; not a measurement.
{"series": "Wet etching of Si(OH)₃–OTi(OH)₃, with 3 further water molecules", "what_changes": "the etchant", "about": "These values are gathered from the members' own records, and the series may have further members that aren't given here. A pair of members is compared in the methods that have both. The methods disagree on it if two put it in opposite orders, each by more than any stated margin, and it's otherwise too close to tell if one is within that margin. Signs are counted likewise. A percentage is null where the mean size is within the margin. Agreement between methods doesn't show that they're right.", "quantities": [{"quantity": "the free-energy barrier at 25 °C, in kJ/mol, as the largest rise from the separate reactants, their complex or an intermediate", "methods_and_checks": ["Each cluster is a free molecule, whose name gives the bond that breaks after a dash, or as atoms 1 and 2 of its SMILES, and one step's rate isn't a film's etch rate. The functionals' values are def2-TZVPD single points by PySCF 2.15.1, in SMD water unless another continuum is named, on B3LYP-D4's structures, which a learned potential proposed, and with B3LYP-D4's vibrations. Any CCSD(T) is Psi4 1.11's DLPNO, with MP2's correction to the basis limit and ωB97M-V's solvation. The separate reactants are the cluster alone, and the etchant with its waters, each at 1 mol/L but for water, which is pure. Every method's barrier is along the path whose top is the lowest found by ωB97M-V, though it may start from a minimum beside that path, and every method's highest free energy is on that same path, which needn't be the lowest by the other methods. These calculations missed their check against measurements. ωB97M-V's barriers are 13 kJ/mol (17%) off on average for molecules in water, and order 49 of 53 clearly different pairs rightly, but its differences are about as far off as the measured ones are large. Against films' etch rates it's 27 kJ/mol (30%) off for Si, Ge and their compounds, and 44 (54%) too low for metals' oxides. It orders only 24 of 35 clear pairs of films rightly, and wrongly makes nitride faster than silica in dilute HF, and Ge slower than Si in H₂O₂.", "A metal starts with at most four neighbours here, fewer than it has in many solids, and so may react far more easily than its film. Its levels include its uptake of water, which is taken to be fast, so they aren't like for like with a nonmetal's. It can take up only the case's own few waters, which it shares with any second metal, so it may still have too few.", {"for": ["OH⁻", "H₃O⁺ (hydrolysis)", "water, helped by H₃PO₄"], "about": "Water's own path also runs in such a bath, so a barrier above water's doesn't mean that this etchant slows the step."}, {"for": ["HF with H₃O⁺"], "about": "The etchant's parts start together, and the cost of bringing them together from a dilute bath is left out."}], "members": [{"member": "water", "note": "Associative.", "ωB97M-V": 62.0, "PBE0-D3(BJ)": 69.3, "r²SCAN-D4": 65.7, "LC-ωPBE-D3(BJ)": 60.5, "ωB97M-V in C-PCM": 70.3}, {"member": "OH⁻", "note": "Associative.", "ωB97M-V": 61.0, "PBE0-D3(BJ)": 70.5, "r²SCAN-D4": 65.6, "LC-ωPBE-D3(BJ)": 65.4, "ωB97M-V in C-PCM": 67.1}, {"member": "H₃O⁺ (hydrolysis)", "note": "Associative.", "ωB97M-V": 53.6, "PBE0-D3(BJ)": 59.7, "r²SCAN-D4": 47.5, "LC-ωPBE-D3(BJ)": 51.3, "ωB97M-V in C-PCM": 52.5}, {"member": "HF", "note": "Associative.", "ωB97M-V": 37.9, "PBE0-D3(BJ)": 44.7, "r²SCAN-D4": 42.5, "LC-ωPBE-D3(BJ)": 40.2, "ωB97M-V in C-PCM": 37.5}, {"member": "F⁻", "note": "Associative.", "ωB97M-V": 41.0, "PBE0-D3(BJ)": 54.2, "r²SCAN-D4": 51.2, "LC-ωPBE-D3(BJ)": 49.2, "ωB97M-V in C-PCM": 42.3}, {"member": "HF₂⁻", "note": "Associative.", "ωB97M-V": 34.8, "PBE0-D3(BJ)": 45.6, "r²SCAN-D4": 39.8, "LC-ωPBE-D3(BJ)": 43.7, "ωB97M-V in C-PCM": 35.3}, {"member": "HF with H₃O⁺", "note": "Associative. Its zero leaves out the coming together of HF and H₃O⁺ from a dilute bath, whose free energy is +21 kJ/mol by ωB97M-V at 1 mol/L, from three waters round each.", "ωB97M-V": 29.8, "PBE0-D3(BJ)": 36.5, "r²SCAN-D4": 33.5, "LC-ωPBE-D3(BJ)": 33.8, "ωB97M-V in C-PCM": 25.9}, {"member": "H₃PO₄", "note": "Associative.", "ωB97M-V": 58.7, "PBE0-D3(BJ)": 65.1, "r²SCAN-D4": 64.9, "LC-ωPBE-D3(BJ)": 54.3, "ωB97M-V in C-PCM": 65.8}, {"member": "water, helped by H₃PO₄", "note": "Associative.", "ωB97M-V": 81.4, "PBE0-D3(BJ)": 87.4, "r²SCAN-D4": 83.8, "LC-ωPBE-D3(BJ)": 81.9, "ωB97M-V in C-PCM": 77.7}], "agreement": {"margin": 4.0, "all methods": {"on_each_member's_sign": {"agree": 9, "disagree": 0}, "on_each_pair's_order": {"agree": 29, "disagree": 0, "too_close_to_tell": 7}}, "PBE0-D3(BJ) against ωB97M-V": {"on_each_member's_sign": {"agree": 9, "disagree": 0}, "on_each_pair's_order": {"agree": 31, "disagree": 0, "too_close_to_tell": 5}, "mean_difference": 8.09, "mean_absolute_difference_as_percent_of_the_mean_size": 15.8, "mean_absolute_difference_in_changes_between_members_as_percent_of_their_mean_size": 14.1}, "r²SCAN-D4 against ωB97M-V": {"on_each_member's_sign": {"agree": 9, "disagree": 0}, "on_each_pair's_order": {"agree": 30, "disagree": 0, "too_close_to_tell": 6}, "mean_difference": 3.81, "mean_absolute_difference_as_percent_of_the_mean_size": 10.1, "mean_absolute_difference_in_changes_between_members_as_percent_of_their_mean_size": 22.8}, "LC-ωPBE-D3(BJ) against ωB97M-V": {"on_each_member's_sign": {"agree": 9, "disagree": 0}, "on_each_pair's_order": {"agree": 29, "disagree": 0, "too_close_to_tell": 7}, "mean_difference": 2.23, "mean_absolute_difference_as_percent_of_the_mean_size": 7.9, "mean_absolute_difference_in_changes_between_members_as_percent_of_their_mean_size": 28.4}, "ωB97M-V in C-PCM against ωB97M-V": {"on_each_member's_sign": {"agree": 9, "disagree": 0}, "on_each_pair's_order": {"agree": 31, "disagree": 0, "too_close_to_tell": 5}, "mean_difference": 1.58, "mean_absolute_difference_as_percent_of_the_mean_size": 7.0, "mean_absolute_difference_in_changes_between_members_as_percent_of_their_mean_size": 27.6}}}, {"quantity": "the path's highest free energy above the separate reactants at 25 °C, in kJ/mol", "methods_and_checks": ["Each cluster is a free molecule, whose name gives the bond that breaks after a dash, or as atoms 1 and 2 of its SMILES, and one step's rate isn't a film's etch rate. The functionals' values are def2-TZVPD single points by PySCF 2.15.1, in SMD water unless another continuum is named, on B3LYP-D4's structures, which a learned potential proposed, and with B3LYP-D4's vibrations. Any CCSD(T) is Psi4 1.11's DLPNO, with MP2's correction to the basis limit and ωB97M-V's solvation. The separate reactants are the cluster alone, and the etchant with its waters, each at 1 mol/L but for water, which is pure. Every method's barrier is along the path whose top is the lowest found by ωB97M-V, though it may start from a minimum beside that path, and every method's highest free energy is on that same path, which needn't be the lowest by the other methods. These calculations missed their check against measurements. ωB97M-V's barriers are 13 kJ/mol (17%) off on average for molecules in water, and order 49 of 53 clearly different pairs rightly, but its differences are about as far off as the measured ones are large. Against films' etch rates it's 27 kJ/mol (30%) off for Si, Ge and their compounds, and 44 (54%) too low for metals' oxides. It orders only 24 of 35 clear pairs of films rightly, and wrongly makes nitride faster than silica in dilute HF, and Ge slower than Si in H₂O₂.", "A metal starts with at most four neighbours here, fewer than it has in many solids, and so may react far more easily than its film. Its levels include its uptake of water, which is taken to be fast, so they aren't like for like with a nonmetal's. It can take up only the case's own few waters, which it shares with any second metal, so it may still have too few.", {"for": ["OH⁻", "H₃O⁺ (hydrolysis)", "water, helped by H₃PO₄"], "about": "Water's own path also runs in such a bath, so a barrier above water's doesn't mean that this etchant slows the step."}, {"for": ["HF with H₃O⁺"], "about": "The etchant's parts start together, and the cost of bringing them together from a dilute bath is left out."}], "members": [{"member": "water", "ωB97M-V": 52.4, "PBE0-D3(BJ)": 69.3, "r²SCAN-D4": 52.9, "LC-ωPBE-D3(BJ)": 59.0, "ωB97M-V in C-PCM": 54.0}, {"member": "OH⁻", "ωB97M-V": 5.8, "PBE0-D3(BJ)": 13.3, "r²SCAN-D4": 5.5, "LC-ωPBE-D3(BJ)": 14.7, "ωB97M-V in C-PCM": 0.6}, {"member": "H₃O⁺ (hydrolysis)", "ωB97M-V": 44.8, "PBE0-D3(BJ)": 59.7, "r²SCAN-D4": 47.5, "LC-ωPBE-D3(BJ)": 48.0, "ωB97M-V in C-PCM": 37.8}, {"member": "HF", "ωB97M-V": 27.9, "PBE0-D3(BJ)": 44.7, "r²SCAN-D4": 28.8, "LC-ωPBE-D3(BJ)": 36.7, "ωB97M-V in C-PCM": 26.3}, {"member": "F⁻", "ωB97M-V": 38.2, "PBE0-D3(BJ)": 42.9, "r²SCAN-D4": 34.0, "LC-ωPBE-D3(BJ)": 49.2, "ωB97M-V in C-PCM": 28.1}, {"member": "HF₂⁻", "ωB97M-V": 32.0, "PBE0-D3(BJ)": 45.6, "r²SCAN-D4": 23.0, "LC-ωPBE-D3(BJ)": 43.7, "ωB97M-V in C-PCM": 23.3}, {"member": "HF with H₃O⁺", "ωB97M-V": 2.2, "PBE0-D3(BJ)": 22.2, "r²SCAN-D4": 8.5, "LC-ωPBE-D3(BJ)": 13.1, "ωB97M-V in C-PCM": -3.5}, {"member": "H₃PO₄", "ωB97M-V": 37.9, "PBE0-D3(BJ)": 50.1, "r²SCAN-D4": 37.9, "LC-ωPBE-D3(BJ)": 37.7, "ωB97M-V in C-PCM": 42.7}, {"member": "water, helped by H₃PO₄", "ωB97M-V": 53.3, "PBE0-D3(BJ)": 67.1, "r²SCAN-D4": 53.0, "LC-ωPBE-D3(BJ)": 57.2, "ωB97M-V in C-PCM": 48.9}], "agreement": {"margin": 4.0, "all methods": {"on_each_member's_sign": {"agree": 7, "disagree": 0, "too_close_to_tell": 2}, "on_each_pair's_order": {"agree": 26, "disagree": 5, "too_close_to_tell": 5}}, "PBE0-D3(BJ) against ωB97M-V": {"on_each_member's_sign": {"agree": 8, "disagree": 0, "too_close_to_tell": 1}, "on_each_pair's_order": {"agree": 30, "disagree": 0, "too_close_to_tell": 6}, "mean_difference": 13.4, "mean_absolute_difference_as_percent_of_the_mean_size": 40.9, "mean_absolute_difference_in_changes_between_members_as_percent_of_their_mean_size": 26.0}, "r²SCAN-D4 against ωB97M-V": {"on_each_member's_sign": {"agree": 8, "disagree": 0, "too_close_to_tell": 1}, "on_each_pair's_order": {"agree": 32, "disagree": 1, "too_close_to_tell": 3}, "mean_difference": -0.378, "mean_absolute_difference_as_percent_of_the_mean_size": 8.2, "mean_absolute_difference_in_changes_between_members_as_percent_of_their_mean_size": 22.1}, "LC-ωPBE-D3(BJ) against ωB97M-V": {"on_each_member's_sign": {"agree": 8, "disagree": 0, "too_close_to_tell": 1}, "on_each_pair's_order": {"agree": 30, "disagree": 1, "too_close_to_tell": 5}, "mean_difference": 7.2, "mean_absolute_difference_as_percent_of_the_mean_size": 22.1, "mean_absolute_difference_in_changes_between_members_as_percent_of_their_mean_size": 22.7}, "ωB97M-V in C-PCM against ωB97M-V": {"on_each_member's_sign": {"agree": 7, "disagree": 0, "too_close_to_tell": 2}, "on_each_pair's_order": {"agree": 30, "disagree": 1, "too_close_to_tell": 5}, "mean_difference": -4.03, "mean_absolute_difference_as_percent_of_the_mean_size": 16.7, "mean_absolute_difference_in_changes_between_members_as_percent_of_their_mean_size": 26.7}}}, {"quantity": "the free energy of the whole reaction with the neutral reagent, between separate molecules with no explicit water at 25 °C, in kJ/mol", "methods_and_checks": ["Each cluster is a free molecule, whose name gives the bond that breaks after a dash, or as atoms 1 and 2 of its SMILES, and one step's rate isn't a film's etch rate. The functionals' values are def2-TZVPD single points by PySCF 2.15.1, in SMD water unless another continuum is named, on B3LYP-D4's structures, which a learned potential proposed, and with B3LYP-D4's vibrations. Any CCSD(T) is Psi4 1.11's DLPNO, with MP2's correction to the basis limit and ωB97M-V's solvation. The separate reactants are the cluster alone, and the etchant with its waters, each at 1 mol/L but for water, which is pure.", "Against eight measured equilibria, ωB97M-V's net reactions are 28 kJ/mol (109%) too favourable for the four in which HF replaces a borate's OH, and 6 (47%) off on average for the rest.", {"for": ["HF"], "about": "Against the NBS tables (Wagman et al., J. Phys. Chem. Ref. Data 11, Suppl. 2, 1982), ωB97M-V in SMD hydrates a lone HF 14 kJ/mol (43%) too weakly, and a water 4 kJ/mol (16%) too strongly, which by itself makes the side with HF too high."}], "members": [{"member": "water", "ωB97M-V": 3.1, "PBE0-D3(BJ)": 5.1, "r²SCAN-D4": 3.7, "LC-ωPBE-D3(BJ)": 4.8, "CCSD(T)": 8.7, "ωB97M-V in C-PCM": 2.5}, {"member": "HF", "ωB97M-V": -31.1, "PBE0-D3(BJ)": -27.8, "r²SCAN-D4": -32.6, "LC-ωPBE-D3(BJ)": -28.3, "CCSD(T)": -26.4, "ωB97M-V in C-PCM": -29.3}, {"member": "H₃PO₄", "ωB97M-V": 10.5, "PBE0-D3(BJ)": 12.1, "r²SCAN-D4": 12.1, "LC-ωPBE-D3(BJ)": 10.4, "CCSD(T)": 14.5, "ωB97M-V in C-PCM": 8.1}], "agreement": {"margin": 4.0, "all methods": {"on_each_member's_sign": {"agree": 2, "disagree": 0, "too_close_to_tell": 1}, "on_each_pair's_order": {"agree": 3, "disagree": 0}}, "PBE0-D3(BJ) against ωB97M-V": {"on_each_member's_sign": {"agree": 2, "disagree": 0, "too_close_to_tell": 1}, "on_each_pair's_order": {"agree": 3, "disagree": 0}, "mean_difference": 2.3, "mean_absolute_difference_as_percent_of_the_mean_size": 15.4, "mean_absolute_difference_in_changes_between_members_as_percent_of_their_mean_size": 4.1}, "r²SCAN-D4 against ωB97M-V": {"on_each_member's_sign": {"agree": 2, "disagree": 0, "too_close_to_tell": 1}, "on_each_pair's_order": {"agree": 3, "disagree": 0}, "mean_difference": 0.233, "mean_absolute_difference_as_percent_of_the_mean_size": 8.3, "mean_absolute_difference_in_changes_between_members_as_percent_of_their_mean_size": 7.5}, "LC-ωPBE-D3(BJ) against ωB97M-V": {"on_each_member's_sign": {"agree": 2, "disagree": 0, "too_close_to_tell": 1}, "on_each_pair's_order": {"agree": 3, "disagree": 0}, "mean_difference": 1.47, "mean_absolute_difference_as_percent_of_the_mean_size": 10.3, "mean_absolute_difference_in_changes_between_members_as_percent_of_their_mean_size": 7.0}, "CCSD(T) against ωB97M-V": {"on_each_member's_sign": {"agree": 2, "disagree": 0, "too_close_to_tell": 1}, "on_each_pair's_order": {"agree": 3, "disagree": 0}, "mean_difference": 4.77, "mean_absolute_difference_as_percent_of_the_mean_size": 32.0, "mean_absolute_difference_in_changes_between_members_as_percent_of_their_mean_size": 3.8}, "ωB97M-V in C-PCM against ωB97M-V": {"on_each_member's_sign": {"agree": 2, "disagree": 0, "too_close_to_tell": 1}, "on_each_pair's_order": {"agree": 3, "disagree": 0}, "mean_difference": -0.4, "mean_absolute_difference_as_percent_of_the_mean_size": 10.7, "mean_absolute_difference_in_changes_between_members_as_percent_of_their_mean_size": 10.1}}}]}